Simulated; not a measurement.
{"material": "amorphous Si₇₃Y₂₇ oxynitride with 12% N", "family": "silicate, aluminate and oxynitride glasses", "design": {"Al": 0, "Mg": 0, "Sr": 0, "La": 0, "Y": 27, "Sc": 0, "Ta": 0, "Ti": 0, "nitrogen": 12}, "nominal_atomic_percent": {"Si": 26.45, "Y": 9.79, "O": 56.11, "N": 7.65}, "method": "A learned potential (a NEP fitted to r²SCAN) cooled 16 melts of about 401 atoms from 4020 K at 7 K/ps in LAMMPS. Anions were kept from pairing in the melts, and any percentage of N in the name is of the anions. The densities and neighbours are the potential's, at 300 K, over the 16 that stayed amorphous. The mean coordination counts the anions around a cation, which lie within 2.1 Å of Si and 3 Å of Y, or 0.1 Å more for nitrogen. The neighbours are counted in the same way. The rest are means over small cells, which the potential quenched faster. r²SCAN in the DFT code relaxed the atoms without spin, in a cell whose volume the potential had set, and HSE06 was run on the result. A gap lies between a cell's highest filled and lowest empty levels at Γ, so tail and defect states count. The formation energy is from the elements' crystals and O₂ and N₂ molecules, with no correction. The quench is many orders of magnitude faster than any real melt's, and the glass has no hydrogen or pores, so a deposited film may be denser or lighter. This composition may crystallise, unmix or lose nitrogen when it is really melted.", "check_against_measurements": {"summary": "This method's density was compared with 56 measurements on bulk silicate, aluminate and oxynitride glasses, of which 23 were new after the potential's last refit. It was 4% low on average and 11% low at worst, in the only glass with Ta, and a change between two glasses was off by 3.7% (root mean square). Only one glass had Ti, and every one with nitrogen also had Mg, Sr, Sc, Y or La. The number density is the same quantity over the known mean mass, so it has the same errors. No deposited film was compared, and nor was any gap, formation energy or coordination number.", "properties": {"density": {"bar": "met", "least_change_taken_as_resolved": "8%"}, "number density": {"bar": "met", "least_change_taken_as_resolved": "8%"}}}, "density_g_per_cm3": {"mean": 3.154, "standard_error": 0.014}, "atoms_per_nm3": {"mean": 72.553, "standard_error": 0.311}, "mean_coordination": {"mean": 4.636, "standard_error": 0.007}, "formation_energy_ev_per_atom": {"mean": -2.902, "standard_error": 0.004}, "r2scan_gap_ev": {"mean": 4.083, "standard_error": 0.133}, "hse06_gap_ev": {"mean": 5.039, "standard_error": 0.137}, "each_glass_density_g_per_cm3": [3.288, 3.198, 3.129, 3.138, 3.099, 3.145, 3.235, 3.182, 3.112, 3.098, 3.128, 3.084, 3.114, 3.137, 3.203, 3.17], "neighbours": {"Si": {"O": {"number": 3.309, "distance_angstrom": 1.637}, "N": {"number": 0.694, "distance_angstrom": 1.713}}, "Y": {"O": {"number": 5.691, "distance_angstrom": 2.372}, "N": {"number": 0.656, "distance_angstrom": 2.477}}}, "small_cells": {"asked": 6, "relaxed": 6, "with_hse06": 6, "whose_relaxation_ended_early": 0, "with_crystalline_order": 0}, "run_times": ["a learned potential's quench at 7 K/ps in LAMMPS, 4 melts to a run, 4 runs (400 atoms): 2,921 to 4,827 s each on 4 vCPUs (AMD EPYC, Intel Xeon).", "a learned potential's quench of 6 small cells in LAMMPS (80 atoms): 271 s on 4 vCPUs (AMD EPYC).", "r²SCAN relaxation, 6 runs (80 atoms): 25 to 80 s each on 16 vCPUs (AMD EPYC).", "r²SCAN single point, 6 runs (80 atoms): 7 to 16 s each on 16 vCPUs (AMD EPYC, Intel Xeon).", "HSE06 single point, 6 runs (80 atoms): 13 to 27 s each on 16 vCPUs (AMD EPYC, Intel Xeon)."]}